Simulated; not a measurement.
{"reaction": "ZrCp2Me2 → ZrCp2Me + Me", "what": "Loss of Me from bis(cyclopentadienyl)dimethylzirconium as a radical, in the gas", "ligands": {"Cp": "cyclopentadienyl", "Me": "methyl"}, "about": "Each species is calculated as one uncharged molecule in vacuum, in its lowest form found, whatever its form in a real solid, liquid or vapour. Molecules are chosen to fill series, and some have never been made.", "series": ["Loss of Me from MCp2Me2 as a radical, in the gas", "Loss of X from ZrCp2X2 as a radical, in the gas", "Loss of Me from ZrMeₙCp₄₋ₙ as a radical, in the gas"], "method": {"program": "The DFT code, in Gaussian basis sets, with all electrons and scalar relativity (X2C).", "structures": "Shapes, conformers and spins were searched with the learned potential OrbMol-v2. The lowest few of each spin were then relaxed in PBE0-D3(BJ), which also gave the harmonic vibrations. That used x2c-TZVPPall on C and H, and the energies' basis on other atoms.", "energies": "Single points on those structures, each with a search for lower electronic states, in x2c-TZVPPall (quadruple zeta from K on) with added diffuse functions, and with no counterpoise correction. Open shells are unrestricted, and so is a singlet where that lowers it. Each species has the spin that is lowest in ωB97M-V, which is the main method. ωB97M(2) is a double hybrid. Its second-order term can fail badly for a partly filled d shell, above all in the first row.", "CCSD(T)": "On restricted Hartree–Fock orbitals, in x2c-TZVPPall, plus MP2's change on going to x2c-QZVPPall with added diffuse functions. Hf to Hg instead have cc-pwCVTZ-PP and cc-pwCVQZ-PP, with core potentials. The valence is correlated, with any shells just under it, and the rest is frozen. It isn't extrapolated to a complete basis.", "thermal_terms": "An ideal gas at 1 bar, of rigid rotors with PBE0-D3(BJ)'s unscaled harmonic vibrations. The entropy of modes under about 100 cm⁻¹ is damped by Grimme's formula. Only one conformer counts, so entropies and free energies of floppy molecules are rough. All the methods share these terms, and the spin–orbit shift.", "charges_and_bond_orders": "Intrinsic charges and spin populations come from the DFT code's own form of intrinsic atomic orbitals, and bond orders are Wiberg–Mayer indices in similar orbitals.", "spin_orbit_coupling": "Its shift is that of self-consistent two-component PBE0, in a triple-zeta basis with spin–orbit core potentials on heavy atoms. A light degenerate radical has its first-order lowering instead, and a free F, Cl or Br atom has its hydride's shift plus that lowering (an atom's from the DFT code's built-in PBE atom)."}, "check_against_measurements": "This reaction counts as unchecked, as the check had too few cases like it. On 30 measured transition metals' bond enthalpies (nearly all to F, Cl or methyl, and none of them to Zr or Hf), ωB97M-V is off by a mean of 18 kJ/mol (4.8%), and passes the marks that were set beforehand.", "check_of_the_search": "Of 139 random reactions that were searched again, with 2.5 times the effort and other random starts, 0 of 263 species and 2 of 32 saddles came out over 4 kJ/mol lower. The largest fall in a barrier was 41 kJ/mol (13%). The reaction enthalpies moved by a mean of 0.1 kJ/mol (0.04%). That leaves out 1 whose repeat hadn't ended.", "products_less_reactants": {"enthalpy_at_298_K_kJ_per_mol": {"ωB97M-V": 261.9, "PBE0-D3(BJ)": 251.1, "r²SCAN-D4": 241.7, "ωB97M(2)": 264.2, "CCSD(T)": 260.7}, "agreement": "The 5 values agree on its sign. They span 23 kJ/mol, or 9% of ωB97M-V's.", "its_parts_kJ_per_mol": {"ωB97M-V electronic energy": 274.9, "spin–orbit shift": 0.0, "PBE0-D3(BJ) zero-point energy": -18.7, "heating to 298 K": 5.6}, "PBE0-D3(BJ)_entropy_at_298_K_J_per_mol_K": 179, "ωB97M-V_Gibbs_energy_at_1_bar_kJ_per_mol": {"298 K": 209, "500 K": 174, "700 K": 140}, "D3(BJ)_dispersion's_part_of_PBE0's_value_kJ_per_mol": 16.0}, "the_broken_bond_in_PBE0-D3(BJ)": {"ligand": "Me", "distances_Å": {"Zr–C": 2.269}, "bond_order": 0.82, "relaxed_force_constant_N_per_m": 160, "ligand's_intrinsic_charge_e": -0.38, "ligand's_Bader_charge_e": -0.55, "electronic_energy_to_part_the_unrelaxed_fragments_kJ_per_mol": 323, "their_relaxation_afterwards_kJ_per_mol": {"the rest": -21, "the ligand": -38}}, "ceilings_on_the_rate": {"method": "A rough ceiling, as no path was searched: the equilibrium constant, times the rate at which the two products would rejoin if every collision of hard spheres 5 Å across did so, and at most kT/h. A barrier to rejoining, a change of spin or the need to line up makes the real rate lower, perhaps by powers of ten. It's the forward rate alone, in the high-pressure limit, so a small molecule at a reactor's pressure can be far slower, and a surface far faster. The rates aren't checked against measurements, and an error of 10 kJ/mol changes one 8-fold at 300 °C. The methods share their entropies, whose error can be tenfold too, and isn't in the spread.", "200 °C": {"log10_of_the_rate_per_s": {"ωB97M-V": -9.7, "PBE0-D3(BJ)": -8.5, "r²SCAN-D4": -7.5, "ωB97M(2)": -9.9, "CCSD(T)": -9.6}, "spread_across_methods_in_powers_of_ten": 2.5, "in_ωB97M-V": {"set_by": "the products' parting", "ΔH_kJ_per_mol": 262, "log10_of_the_prefactor_of_exp(−ΔH/RT)_per_s": 19.2}}, "300 °C": {"log10_of_the_rate_per_s": {"ωB97M-V": -4.8, "PBE0-D3(BJ)": -3.8, "r²SCAN-D4": -2.9, "ωB97M(2)": -5.0, "CCSD(T)": -4.6}, "spread_across_methods_in_powers_of_ten": 2.1, "in_ωB97M-V": {"set_by": "the products' parting", "ΔH_kJ_per_mol": 261, "log10_of_the_prefactor_of_exp(−ΔH/RT)_per_s": 19.0}}, "400 °C": {"log10_of_the_rate_per_s": {"ωB97M-V": -1.3, "PBE0-D3(BJ)": -0.5, "r²SCAN-D4": 0.3, "ωB97M(2)": -1.5, "CCSD(T)": -1.2}, "spread_across_methods_in_powers_of_ten": 1.7, "in_ωB97M-V": {"set_by": "the products' parting", "ΔH_kJ_per_mol": 260, "log10_of_the_prefactor_of_exp(−ΔH/RT)_per_s": 18.9}}}, "species": [{"species": "ZrCp2Me2", "name": "bis(cyclopentadienyl)dimethylzirconium", "formula": "C12H16Zr", "spin": "singlet", "starts_relaxed": {"by the learned potential": 32, "by DFT, until clearly higher": 1}, "in_PBE0-D3(BJ)": {"bonds_to_the_centre": [{"ligand": "Cp", "count": 2, "binds": "by 5 of its 5 possible donor atoms", "distances_Å": {"Zr–C": [2.502, 2.507, 2.535, 2.536, 2.544]}, "sum_of_those_bonds'_orders": 1.2, "ligand's_intrinsic_charge_e": -0.27}, {"ligand": "Me", "count": 2, "distances_Å": {"Zr–C": 2.268}, "bond_order": 0.82, "relaxed_force_constant_N_per_m": 161, "ligand's_intrinsic_charge_e": -0.38}], "angles_degrees": {"C–Zr–C": [100], "C–Zr–Cp": [105], "Cp–Zr–Cp": [133]}, "centre's_charge_e": {"intrinsic": 1.31, "Bader": 2.1}, "dipole_moment_D": 1.8, "highest_filled_level_eV": -6.81, "orbital_gap_eV": 5.77, "zero_point_energy_kJ_per_mol": 627.3, "entropy_at_298_K_J_per_mol_K": 487, "strongest_harmonic_infrared_bands_[cm⁻¹,km/mol]": [[471, 35], [497, 39], [819, 344], [1044, 47], [3098, 80]], "atoms_Å": "Zr 0.000 0.000 0.000; C -1.224 -0.955 -2.015; C 0.061 -0.595 -2.464; C 0.178 0.805 -2.368; C -1.043 1.310 -1.860; C -1.910 0.219 -1.652; H -1.606 -1.961 -1.935; H 0.828 -1.275 -2.800; H 1.040 1.391 -2.644; H -1.277 2.348 -1.682; H -2.913 0.271 -1.261; C 0.789 2.283 0.673; C 0.276 1.710 1.851; C 1.105 0.627 2.204; C 2.138 0.534 1.253; C 1.941 1.551 0.298; H 0.384 3.136 0.152; H -0.610 2.027 2.379; H 0.955 -0.036 3.043; H 2.927 -0.201 1.244; H 2.570 1.749 -0.556; C 1.049 -2.010 0.072; H 1.237 -2.284 1.116; H 2.010 -2.048 -0.450; H 0.410 -2.781 -0.369; C -1.815 -0.471 1.278; H -2.351 -1.322 0.846; H -2.535 0.347 1.379; H -1.498 -0.750 2.288"}}, {"species": "ZrCp2Me", "name": "bis(cyclopentadienyl)(methyl)zirconium", "formula": "C11H13Zr", "spin": "doublet", "⟨S²⟩_in_ωB97M-V": 0.752, "starts_relaxed": {"by the learned potential": 32, "by DFT, until clearly higher": 1}, "in_PBE0-D3(BJ)": {"bonds_to_the_centre": [{"ligand": "Cp", "count": 1, "binds": "by 5 of its 5 possible donor atoms", "distances_Å": {"Zr–C": [2.474, 2.488, 2.49, 2.524, 2.524]}, "sum_of_those_bonds'_orders": 1.27, "ligand's_intrinsic_charge_e": -0.33}, {"ligand": "Cp", "count": 1, "binds": "by 5 of its 5 possible donor atoms", "distances_Å": {"Zr–C": [2.473, 2.482, 2.502, 2.518, 2.527]}, "sum_of_those_bonds'_orders": 1.27, "ligand's_intrinsic_charge_e": -0.33}, {"ligand": "Me", "count": 1, "distances_Å": {"Zr–C": 2.278}, "bond_order": 0.78, "relaxed_force_constant_N_per_m": 152, "ligand's_intrinsic_charge_e": -0.43}], "angles_degrees": {"C–Zr–Cp": [111], "Cp–Zr–Cp": [138]}, "centre's_charge_e": {"intrinsic": 1.09, "Bader": 1.77}, "centre's_intrinsic_spin_population": 0.94, "dipole_moment_D": 1.59, "highest_filled_level_eV": -4.3, "orbital_gap_eV": 3.0, "zero_point_energy_kJ_per_mol": 530.4, "entropy_at_298_K_J_per_mol_K": 471, "strongest_harmonic_infrared_bands_[cm⁻¹,km/mol]": [[461, 38], [794, 174], [802, 36], [821, 50], [1037, 54]], "atoms_Å": "Zr 0.000 0.000 0.000; C 0.110 1.818 1.695; C -0.083 2.434 0.435; C 1.075 2.219 -0.348; C 1.991 1.488 0.441; C 1.401 1.243 1.692; H -0.582 1.826 2.522; H -0.965 2.973 0.125; H 1.246 2.583 -1.349; H 2.963 1.142 0.124; H 1.843 0.678 2.498; C -2.507 0.099 -0.301; C -2.170 -1.245 -0.041; C -1.388 -1.712 -1.121; C -1.240 -0.652 -2.049; C -1.939 0.463 -1.538; H -3.089 0.742 0.344; H -2.463 -1.815 0.828; H -0.972 -2.702 -1.218; H -0.720 -0.697 -2.994; H -2.010 1.433 -2.006; C 1.355 -1.795 0.367; H 2.256 -1.607 0.956; H 0.813 -2.622 0.840; H 1.680 -2.167 -0.615"}}, {"species": "Me", "name": "methyl radical", "formula": "CH3", "smiles": "[CH3]", "spin": "doublet", "⟨S²⟩_in_ωB97M-V": 0.753}], "run_times": ["search over shapes, conformers and spins, with the learned potential OrbMol-v2, 3 runs (4 to 29 atoms): 14 to 319 s each on 4 vCPUs (AMD EPYC).", "PBE0-D3(BJ) relaxations and vibrations, in the DFT code, 2 runs (25 to 29 atoms): 222 to 538 s each on 16 vCPUs (AMD EPYC).", "single points in four functionals, with PBE0's charges and bond orders, in the DFT code, 2 runs (25 to 29 atoms): 196 to 342 s each on 16 vCPUs (AMD EPYC).", "PBE0-D3(BJ) relaxations and vibrations, in the DFT code (4 atoms): 14 s on 4 vCPUs (Intel Xeon).", "single points in four functionals, with PBE0's charges and bond orders, in the DFT code (4 atoms): 15 s on 4 vCPUs (AMD EPYC).", "PBE0 single points without and with spin–orbit coupling, in the DFT code, 2 runs (25 to 29 atoms): 42 to 228 s each on 8 vCPUs (AMD EPYC).", "CCSD(T) in a triple-zeta basis, and MP2 in a quadruple-zeta one, in the DFT code (29 atoms): 64 s on one H200.", "CCSD(T) in a triple-zeta basis, and MP2 in a quadruple-zeta one, in the DFT code (25 atoms): 151 s on one H100.", "PBE0 single points without and with spin–orbit coupling, in the DFT code (4 atoms): 3 s on 4 vCPUs (AMD EPYC).", "CCSD(T) in a triple-zeta basis, and MP2 in a quadruple-zeta one, in the DFT code (4 atoms): 4 s on 4 vCPUs (AMD EPYC).", "PBE0-D3(BJ) single points of the two unrelaxed fragments, in the DFT code (25 atoms): 45 s on 8 vCPUs (AMD EPYC)."]}